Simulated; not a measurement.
{"formula": "RbCd3(CO3)4", "space_group": "R32", "property": "band gap", "method": {"name": "HSE06, without phonons or spin–orbit coupling", "program": "dft", "known_error": "In our tests HSE06 and r²SCAN disagreed on which magnets are half-metals, as on Co₂MnSi and Co₂FeSi, and we have no test of one spin's gap against measurement."}, "notes": ["HSE06 exaggerates a metal's splitting of the spins, and can make a half-metal of one that really has no such gap, or no moments.", "The calculation keeps the crystal's symmetry, so it could miss a gap that needs orbitals or charges to order, or atoms to pair.", "The remaining notes are on the crystal's structure and ground state.", "Without a U, r²SCAN can turn an insulating oxide or halide with moments into a metal.", "r²SCAN can give a metal moments that are too large, or that the real one lacks, and can choose the wrong order."], "caution": "The crystal's structure or ground state is in some doubt; see the notes after the results.", "values": {"band_gap_eV": 0.0, "gap_of_one_spin_eV": 5.45}, "structure": {"cell": {"a": 10.085, "c": 8.875}, "sites": [["Rb", "3a", 0, 0, 0], ["Cd", "9d", 0.5339, 0, 0], ["C", "3b", 0, 0, 0.5], ["C", "9e", 0.4698, 0, 0.5], ["O", "9e", 0.5991, 0, 0.5], ["O", "9e", 0.8728, 0, 0.5], ["O", "18f", 0.0168, 0.2119, 0.7924]], "relaxed_in": "r²SCAN", "starting_structure": "a calculated one from the Alexandria database"}, "ground_state": {"method": "r²SCAN", "program": "dft", "energy_above_hull_meV_per_atom": 65, "band_gap_eV": 0.0, "magnetic_order": "ferromagnetic", "kind_of_order_is_decided_in_this_method": false}, "notes_on_the_results": {"notes": ["It is a half-metal in HSE06: the majority spin has a gap of 5.45 eV, with the Fermi level about 0.5 eV above the gap's lower edge.", "In r²SCAN it is a half-metal too.", "The remaining notes are on the crystal's structure and ground state.", "The magnetic order is undecided, since a rougher run with opposed spins, which are slight within the atomic spheres, ended near or below parallel spins and wasn't followed up.", "The ground state's Fermi level lies about 0.2 eV below a gap of about 3.8 eV, with 1 hole between them for every 20 atoms. A functional without exact exchange, or a high symmetry, can spread out a carrier that the real crystal traps."]}, "run_times": {"this_property": ["HSE06 single point with band energies (20 atoms, 4×4×4 k-mesh, bands at 4 k-points, spin-polarised): 2.0 min on 16 vCPUs (Intel Xeon)."]}}